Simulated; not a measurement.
{"formula": "In2PaTaO8", "space_group": "Cmmm", "property": "spin–orbit splittings at the band edges", "method": {"name": "r²SCAN with spin–orbit coupling", "program": "dft", "known_error": "In our tests on 11 semiconductors with no atom heavier than tellurium, r²SCAN's split-off energies were typically 5% under the measured ones (in Carrier and Wei, arXiv:cond-mat/0403409), while its gaps are usually too narrow, and its spin splittings have had only one test against measurement (Sakano et al., arXiv:1205.3005)."}, "notes": ["The bands, and so the gap, were made self-consistent with spin–orbit coupling, with no atom moved.", "The crystal has an inversion, which with time reversal keeps every level twofold, so no band's spins are split.", "Coordinates of k are in the reciprocal axes of the conventional cell.", "The remaining notes are on the crystal's structure and ground state.", "Few compounds of Pa have been made, so a missing competing phase is likelier than usual.", "Where empty 5f levels set the gap, that in r²SCAN can be far narrower than a hybrid functional's, and we haven't tested it against measurement.", "With spin–orbit coupling a gap in r²SCAN is usually too narrow, so it needn't be nearer the real one than the gap without."], "values": {"r²SCAN_gap_without_the_coupling_eV": 3.37, "r²SCAN_gap_with_the_coupling_eV": 3.17, "valence_top_at": "near k = (0, 0.11, 0)", "conduction_bottom_at": "zone-boundary point k = (0, 1, 0.5)", "valence_spin_splitting_meV": 0, "valence_spin_splitting_coefficient_α_eV_Å": 0, "conduction_spin_splitting_meV": 0, "conduction_spin_splitting_coefficient_α_eV_Å": 0}, "structure": {"cell": {"a": 6.843, "b": 6.956, "c": 6.666}, "sites": [["In", "4k", 0, 0, 0.2611], ["Pa", "2b", 0.5, 0, 0], ["Ta", "2c", 0.5, 0, 0.5], ["O", "4g", 0.1935, 0, 0], ["O", "4h", 0.2108, 0, 0.5], ["O", "8n", 0, 0.3139, 0.2711]], "relaxed_in": "r²SCAN", "starting_structure": "a calculated one from the Alexandria database"}, "ground_state": {"method": "r²SCAN", "program": "dft", "energy_above_hull_meV_per_atom": 30, "magnetic_order": "none"}, "notes_on_the_results": {"notes": ["Without the coupling, the conduction edge at the zone-boundary point k = (0, 1, 0.5) has three levels within 398 meV. With it, the second pair of levels there lies 138 meV higher than the first, and the third 669 meV higher. The closest fit to one threefold level has a split-off energy of 494 meV, with the reverse of the coupling's sign in p orbitals. That doesn't count as a value, since they may be unrelated f levels of Pa.", "Without the coupling, the valence edge isn't a threefold level that lies clear of the other bands, so it gets no split-off energy."]}, "run_times": {"this_property": ["r²SCAN+SOC single point with band energies (12 atoms, 72 k-points, with a search for the band edges over many further k-points): 13 s on 16 vCPUs (Intel Xeon)."]}}